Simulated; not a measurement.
{"formula": "WMo3B4", "space_group": "Amm2", "property": "plasma frequency and Fermi velocity", "method": {"name": "r²SCAN", "program": "The DFT code and BoltzTraP2 26.3.1", "known_error": "In our tests on 28 metals, its plasma frequencies missed the measured ones by 13% in the median and were mostly too high, most of all in the magnets Fe and FeSn, at 1.7 and 2.6 times the measured."}, "notes": ["BoltzTraP2 interpolated the bands from 2919 irreducible k-points. The sums over the Fermi surface are at 300 K, without spin–orbit coupling. The plasma frequency is Drude's, unscreened. All electrons are taken to have one mean free path λ, which isn't calculated. Correlations that make electrons heavier are left out."], "values": {"plasma_frequency_eV": 6.42, "rms_fermi_velocity_1e5_m_per_s": 6.26, "resistivity_times_mean_free_path_1e-16_ohm_m2": 7.91, "lowest_plasma_frequency_eV": 5.93, "highest_plasma_frequency_eV": 7.07, "resistivity_times_mean_free_path_along_best_axis_1e-16_ohm_m2": 6.48, "resistivity_times_mean_free_path_along_worst_axis_1e-16_ohm_m2": 9.39}, "structure": {"cell": {"a": 6.174, "b": 3.15, "c": 8.483}, "sites": [["W", "2a", 0, 0, 0], ["Mo", "2b", 0.5, 0, 0.0002], ["Mo", "4c", 0.2498, 0, 0.7113], ["B", "2a", 0, 0, 0.2952], ["B", "2b", 0.5, 0, 0.2966], ["B", "4c", 0.2498, 0, 0.4163]], "relaxed_in": "r²SCAN", "starting_structure": "a calculated one, made by putting other elements into a structure from the Materials Project or the Crystallography Open Database and relaxing it with the learned potential PET-OMat"}, "ground_state": {"method": "r²SCAN", "program": "dft", "energy_above_hull_meV_per_atom": 12, "magnetic_order": "none"}, "notes_on_the_results": {"notes": ["The plasma frequency is 7.07 eV along a, 6.20 along c and 5.93 along b, with a root mean square of 6.42. On their own k-mesh, these sums have 0.41 states per eV and atom at the Fermi level.", "The resistivity times λ is 6.48 × 10⁻¹⁶ Ω m² along a, 8.44 along c and 9.39 along b, with a harmonic mean of 7.91.", "The remaining notes are on the crystal's structure and ground state.", "The crystal lies 12 meV per atom above another structure of this formula, one from OQMD in space group Imm2."]}, "run_times": {"this_property": ["r²SCAN single point with band energies (8 atoms, 540 k-points, bands at 168 k-points): 21 s on 4 vCPUs (AMD EPYC).", "r²SCAN single point with band energies, 7 runs (8 atoms, 540 k-points): from 9 s (bands at 404 k-points) to 18 s (bands at 1,460 k-points) on 16 vCPUs (AMD EPYC), summing to 86 s.", "BoltzTraP2, band interpolation and Boltzmann transport, 4 runs (8 atoms, 6 bands): from 9 s (168 irreducible k-points) to 58 s (2,919 irreducible k-points) on 4 vCPUs (AMD EPYC), summing to 90 s.", "Together these used 30 vCPU-minutes."]}}